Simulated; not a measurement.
{"formula": "Nb3ZnN", "space_group": "Cmcm", "property": "plasma frequency and Fermi velocity", "method": {"name": "r²SCAN", "program": "The DFT code and BoltzTraP2 26.3.1", "known_error": "In our tests on 28 metals, its plasma frequencies missed the measured ones by 13% in the median and were mostly too high, most of all in the magnets Fe and FeSn, at 1.7 and 2.6 times the measured."}, "notes": ["BoltzTraP2 interpolated the bands from 684 irreducible k-points. The sums over the Fermi surface are at 300 K, without spin–orbit coupling. The plasma frequency is Drude's, unscreened. All electrons are taken to have one mean free path λ, which isn't calculated. Correlations that make electrons heavier are left out."], "values": {"plasma_frequency_eV": 3.28, "rms_fermi_velocity_1e5_m_per_s": 3.66, "resistivity_times_mean_free_path_1e-16_ohm_m2": 17.8, "lowest_plasma_frequency_eV": 2.86, "highest_plasma_frequency_eV": 3.53, "resistivity_times_mean_free_path_along_best_axis_1e-16_ohm_m2": 15.0, "resistivity_times_mean_free_path_along_worst_axis_1e-16_ohm_m2": 23.0}, "structure": {"cell": {"a": 3.23, "b": 10.693, "c": 8.359}, "sites": [["Nb", "4c", 0, 0.0474, 0.25], ["Nb", "8f", 0, 0.3677, 0.0483], ["Zn", "4c", 0, 0.744, 0.25], ["N", "4a", 0, 0, 0]], "relaxed_in": "r²SCAN", "starting_structure": "a calculated one from the Alexandria database"}, "ground_state": {"method": "r²SCAN", "program": "dft", "energy_above_hull_meV_per_atom": 60, "magnetic_order": "none"}, "notes_on_the_results": {"notes": ["The plasma frequency is 3.53 eV along c, 3.41 along a and 2.86 along b, with a root mean square of 3.28. On their own k-mesh, these sums have 0.44 states per eV and atom at the Fermi level.", "The resistivity times λ is 15.0 × 10⁻¹⁶ Ω m² along c, 17.0 along a and 23.0 along b, with a harmonic mean of 17.8."]}, "run_times": {"this_property": ["r²SCAN single point with band energies, 5 runs (10 atoms, 288 k-points): from 11 s (bands at 114 k-points) to 18 s (bands at 684 k-points) on 16 vCPUs (AMD EPYC), summing to 69 s.", "BoltzTraP2, band interpolation and Boltzmann transport, 3 runs (10 atoms, 8 bands): from 5 s (114 irreducible k-points) to 7 s (684 irreducible k-points) on 4 vCPUs (AMD EPYC), summing to 17 s.", "Together these used 20 vCPU-minutes."]}}